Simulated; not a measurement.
{"formula": "Ti5Te8", "space_group": "C2/m", "property": "altermagnetism and spin splitting", "method": {"name": "r²SCAN+rVV10", "program": "dft", "known_error": "Its classing of a given order agreed with a second analysis for all 137 antiferromagnets in our tests, so it is as sure as the calculated order and structure."}, "notes": ["In the calculated order, spins are parallel out to 3.63 Å, and opposed in all of the Ti3–Ti3 pairs at 3.94 Å and in all of the Ti2–Ti3 pairs at 4.16 Å. An element's sites are numbered as they come in the structure. The real crystal's pattern can be another.", "The values leave out spin–orbit coupling.", "The remaining notes are on the crystal's structure and ground state.", "r²SCAN+rVV10 can give a metal moments that are too large, or that the real one lacks, and can choose the wrong order."], "structure": {"cell": {"a": 12.683, "b": 7.847, "c": 9.167, "beta": 132.86}, "sites": [["Ti", "2a", 0, 0, 0], ["Ti", "4h", 0, 0.2846, 0.5], ["Ti", "4i", 0.2558, 0, 0.0218], ["Te", "4i", 0.0347, 0, 0.3351], ["Te", "4i", 0.4477, 0, 0.6748], ["Te", "8j", 0.2056, 0.2548, 0.1727]], "relaxed_in": "r²SCAN+rVV10", "starting_structure": "a calculated one from the Materials Project"}, "values": {"is_altermagnet": false, "largest_spin_moment_within_a_sphere_μB": 0.68}, "ground_state": {"method": "r²SCAN+rVV10", "program": "dft", "energy_above_hull_meV_per_atom": 0, "magnetic_order": "antiferromagnetic"}, "notes_on_the_results": {"notes": ["It isn't an altermagnet, since a translation takes one spin's atoms to the other's, which makes the two spins' bands the same at every k-point. None of the orders that were searched is one."]}}